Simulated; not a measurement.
{"formula": "AlN", "space_group": "F-43m", "property": "point defect", "of": {"defect": "interstitial H"}, "method": {"name": "HSE06 supercell at one k-point, with the atoms held where r²SCAN left them after a search in PBEsol, and corrected for its size", "program": "VASP 6.6.1, with our DFT code for the band gap and the permittivities, and pydefect 0.10.1 for the correction", "known_error": "Hydrogen's levels were 0.09 eV from measured ones on average in eight semiconductors, though in wide gaps it came out deep where a shallow state is also seen."}, "notes": ["Charges from +1 to −1 were calculated, in a supercell of 72 atoms whose images lie 9.8 Å apart. There, at one mean-value k-point, away from Γ, VASP relaxed eleven defect structures with PBEsol, and then, with r²SCAN, the best at each charge that the defect held. A relaxation stops, often at its first step in the second functional, once it is predicted to gain under 4 meV more in the first or 8 meV in the second, and that gain is counted. One that runs out of steps may have up to 50 meV left. The size correction (after Kumagai and Oba) uses a static permittivity of 8.0.", "Only the nearest neighbours are listed, so longer bonds may be left out.", "The remaining notes are on the crystal's structure and ground state.", "The gap in r²SCAN is typically 20 to 30% too narrow, by our tests."], "caution": "Some of these results are doubtful; see the notes after them.", "structure": {"cell": {"a": 4.37}, "sites": [["Al", "4a", 0, 0, 0], ["N", "4c", 0.25, 0.25, 0.25]], "relaxed_in": "r²SCAN", "starting_structure": "a calculated one from the Materials Cloud three-dimensional crystals database, as copied in the data set Massive Atomic Diversity"}, "values": {"host_band_gap_eV": 4.55, "stable_charges": [1, -1], "transition_levels": [{"charges": "+1/-1", "above_valence_band_eV": 3.11, "below_conduction_band_eV": 1.44}]}, "ground_state": {"method": "r²SCAN", "program": "our DFT code", "energy_above_hull_meV_per_atom": 24, "magnetic_order": "none"}, "notes_on_the_results": {"notes": ["VASP then ran HSE06 on three of the defect's structures and on the perfect cell, with the atoms held. Those are the states that were stable in r²SCAN or might become so, and the hybrid hasn't tested any other charge. The valence-band top is the perfect cell's highest level, moved by r²SCAN's step from its k-point to the true top, and the gap of 4.6 eV is HSE06's by our DFT code.", "As the Fermi level rises through the gap, the defect's charge goes from +1 to −1. (+1/−1) lies 3.11 eV above the valence-band top and 1.44 eV below the conduction-band bottom. It takes more than one electron at once (negative U), and there the charge 0 lies 1.04 eV higher.", "Counting from the valence-band top, the study from r²SCAN's energies, in the same gap, has (+1/−1) at 3.13 eV.", "At a charge of +1, it has 1 N at 1.05 Å. At a charge of −1, it has 4 Al at 1.79 Å.", "HSE06 often makes so wide a gap too narrow, by a few tenths of an eV or, in the widest, by over 2 eV, so levels may lie further from one edge or both than is given, and one just inside the true gap may be missed.", "The remaining notes are on the crystal's structure and ground state.", "The crystal lies 24 meV per atom above another structure of this formula, a measured one (COD 9008860) in space group P6_3mc."]}, "run_times": {"this_property": ["Our DFT code, r²SCAN single point (2 atoms, 432 k-points): 3 s on 4 vCPUs (Intel Xeon).", "Our DFT code, HSE06 single point with band energies (2 atoms, 6×6×6 k-mesh, bands at 1 k-point): 2 s on 16 vCPUs (Intel Xeon).", "Our DFT code, r²SCAN single point with band energies (2 atoms, 10×10×10 k-mesh, bands at 4 k-points): 6 s on 4 vCPUs (Intel Xeon).", "Our DFT code, r²SCAN DFPT Γ-point phonons, permittivity and Born charges with their ground state (2 atoms, 432 k-points, further k-points of its own for the field's response): 6 s on 4 vCPUs (Intel Xeon).", "pydefect, finite-size charge corrections, 13 runs: 2 to 3 s each on 4 vCPUs, summing to 32 s.", "Its runs, timed or not, include those on the perfect crystal, and the semilocal search for the defect's structures."]}}